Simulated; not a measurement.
{"material": "amorphous Si₇₇Al₁₂P₁₁ oxide", "family": "silicate glasses and oxynitrides", "design": {"base": "Si", "second": "Al", "second_percent": 12, "third": "P", "third_percent": 11, "fourth": null, "fourth_percent": 0, "nitrogen": 0}, "nominal_atomic_percent": {"Al": 4.01, "O": 66.61, "P": 3.67, "Si": 25.71}, "method": "One cell of this glass, which learned potentials quenched from the melt and DFT then relaxed. One cell's values scatter about the glass's. Springs kept the hot anions from pairing. So fast a quench leaves more disorder than a real glass has, and the composition may really crystallise or unmix. VASP then calculated the cells in r²SCAN+rVV10 at one k-point, without spin. A cell counts as relaxed if no force is over 0.15 eV/Å. A learned potential proposes how the ions follow a strain or a field, and directions in which it slides are pinned. That can leave one cell's modulus a fifth too high. The moduli are Voigt's averages, an upper bound. Neighbours are counted within 1.32 times the cation's usual distance to its three nearest anions, and their means are over the cations. The mean bond length averages each kind of bond's median. The formation energy is from the elements' crystals and molecules, whose runs had their own cutoff and k-meshes, with no correction. The electrons' responses are plain r²SCAN's. The spectrum is of independent electrons on a finer mesh, with the empty bands raised by HSE06's shift. Tauc's line is fitted where α is 30,000 to 200,000 per cm, and no gap is given where it ends well below the cells' lowest transitions. The index is at 633 nm, from ε∞ in a finite field, with that spectrum's dispersion.", "check_against_measurements": {"summary": "Against measurements on dense films and bulk glasses of oxides and oxynitrides, this method's mean error, and its root-mean-square error in a change, were: density 1% low and 5% (45 cases); Young's modulus 18% low and 21% (29 cases); index 1% high and 3% (34 cases); dielectric constant κ 3% low and 37% (76 cases); Tauc gap 13% low and 23% (31 cases, and 1 with no value). Over amorphous materials of all sorts, they were 1% high and 2% for 50 bond lengths, and 1% high and 13% for 53 coordination numbers. No formation energy or thermal conductivity was compared.", "properties": {"density": {"bar": "met", "least_change_taken_as_resolved": "12%"}, "Young's modulus": {"bar": "missed, with an error in a change of 21% (23% among films), against a bar of 11% and 64% for predicting no change", "least_change_taken_as_resolved": "26%"}, "refractive index": {"bar": "missed, with an error in a change of 4.1% among films, against a bar of 3.5% and 19% for predicting no change", "least_change_taken_as_resolved": "7%"}, "dielectric constant κ": {"bar": "missed, with an error in a change of 37% (45% among films), against a bar of 15% and 90% for predicting no change", "least_change_taken_as_resolved": "57%"}, "Tauc gap": {"bar": "missed, with an error in a change of 23%, against a bar of 9% and 39% for predicting no change", "least_change_taken_as_resolved": "26%"}, "mean bond length": {"bar": "missed, with an error in a change of 2.7% among films, against a bar of 2% and 22% for predicting no change", "least_change_taken_as_resolved": "4%"}, "mean coordination number": {"bar": "missed, with an error in a change of 13% (15% among films), against a bar of 10% and 69% for predicting no change", "least_change_taken_as_resolved": "17%"}}}, "atoms_in_the_cell": {"Al": 4, "O": 68, "P": 4, "Si": 26}, "density_g_per_cm3": 2.218, "youngs_modulus_gpa": 69.839, "mean_coordination": 4.0, "mean_bond_length_angstrom": 1.624, "formation_energy_ev_per_atom": -2.92, "bulk_modulus_gpa": 42.561, "shear_modulus_gpa": 28.471, "failures": [], "structure_from_the_learned_potential": {"cubic_cell_side_angstrom": 11.535, "positions_angstrom": {"Al": [[11.268, 4.754, 9.183], [8.229, 3.584, 8.592], [9.981, 10.12, 8.446], [3.153, 6.872, 0.597]], "O": [[4.474, 3.348, 5.846], [2.109, 4.325, 5.654], [7.341, 10.159, 1.65], [5.37, 2.364, 7.899], [9.766, 10.707, 0.851], [6.943, 0.506, 8.645], [9.52, 2.155, 4.009], [1.247, 9.948, 2.951], [10.857, 6.329, 9.949], [6.275, 0.54, 6.136], [7.711, 0.241, 11.128], [4.53, 8.106, 5.937], [4.446, 1.909, 1.543], [0.521, 2.783, 3.82], [6.237, 8.003, 0.36], [7.208, 5.097, 8.263], [7.336, 7.545, 7.383], [6.834, 10.465, 4.159], [4.072, 5.71, 4.646], [3.823, 7.843, 10.801], [8.566, 7.317, 9.617], [11.039, 8.143, 2.25], [8.59, 3.603, 1.901], [3.51, 0.126, 9.217], [0.792, 11.224, 5.238], [10.681, 10.797, 9.894], [4.497, 6.544, 1.691], [3.113, 3.534, 7.939], [1.247, 0.325, 7.721], [8.278, 9.735, 8.558], [2.027, 7.823, 1.498], [3.261, 0.214, 0.098], [2.217, 8.999, 5.168], [7.488, 2.708, 9.961], [11.205, 1.876, 6.134], [4.39, 10.577, 4.926], [10.36, 4.265, 5.233], [6.121, 3.553, 2.808], [7.985, 4.899, 4.029], [0.938, 5.145, 7.937], [3.319, 10.152, 7.214], [5.993, 5.902, 6.241], [5.369, 1.228, 3.841], [7.048, 5.828, 1.744], [9.967, 6.639, 4.19], [1.79, 1.455, 1.892], [10.727, 2.05, 1.688], [1.063, 3.936, 1.487], [3.605, 3.303, 3.495], [10.167, 8.474, 11.042], [0.548, 3.892, 10.413], [8.805, 8.893, 3.497], [2.707, 2.803, 11.322], [0.629, 9.807, 0.437], [7.852, 2.557, 7.172], [4.985, 10.2, 10.747], [9.835, 4.046, 8.635], [3.429, 6.018, 7.158], [6.353, 8.09, 2.948], [10.376, 11.054, 7.066], [11.135, 8.908, 4.75], [8.556, 5.779, 6.297], [10.592, 8.412, 8.557], [2.499, 5.456, 11.419], [6.075, 8.391, 9.365], [8.289, 1.014, 2.024], [3.435, 1.283, 6.836], [5.34, 1.124, 10.568]], "P": [[4.087, 2.648, 7.157], [10.11, 7.602, 9.763], [7.277, 6.037, 7.095], [4.303, 11.532, 10.536]], "Si": [[6.742, 1.455, 7.359], [5.982, 7.079, 1.698], [6.972, 1.218, 10.105], [0.943, 9.784, 4.519], [7.415, 4.497, 2.571], [4.473, 6.506, 6.011], [3.627, 9.444, 5.777], [2.808, 0.033, 7.747], [9.262, 5.377, 4.871], [10.731, 10.032, 11.281], [7.57, 8.356, 8.797], [5.732, 11.473, 4.736], [3.472, 4.217, 4.787], [10.224, 8.14, 3.642], [2.273, 4.854, 7.216], [1.681, 4.109, 11.493], [10.792, 2.754, 4.842], [9.283, 2.217, 2.395], [7.331, 9.375, 3.067], [0.64, 2.572, 2.218], [0.074, 0.357, 6.543], [3.006, 1.671, 0.861], [8.287, 11.294, 1.014], [5.236, 8.516, 10.735], [0.901, 8.881, 1.754], [4.936, 2.493, 2.942]]}}, "structure_relaxed_by_dft": {"cubic_cell_side_angstrom": 11.535, "positions_angstrom": {"Al": [[11.266, 4.757, 9.19], [8.231, 3.587, 8.599], [9.974, 10.125, 8.442], [3.149, 6.88, 0.603]], "O": [[4.474, 3.34, 5.843], [2.109, 4.313, 5.66], [7.324, 10.162, 1.656], [5.369, 2.366, 7.901], [9.757, 10.692, 0.858], [6.935, 0.5, 8.645], [9.525, 2.159, 4.004], [1.244, 9.967, 2.949], [10.851, 6.332, 9.945], [6.264, 0.543, 6.141], [7.708, 0.226, 11.126], [4.53, 8.101, 5.941], [4.454, 1.896, 1.541], [0.524, 2.777, 3.82], [6.236, 8.012, 0.365], [7.215, 5.095, 8.261], [7.337, 7.534, 7.387], [6.834, 10.464, 4.169], [4.074, 5.704, 4.643], [3.815, 7.851, 10.813], [8.566, 7.327, 9.623], [11.039, 8.159, 2.253], [8.59, 3.601, 1.891], [3.527, 0.125, 9.212], [0.807, 11.232, 5.246], [10.662, 10.799, 9.894], [4.492, 6.553, 1.693], [3.116, 3.525, 7.934], [1.251, 0.333, 7.731], [8.273, 9.735, 8.551], [2.026, 7.832, 1.502], [3.264, 0.214, 0.086], [2.218, 8.996, 5.153], [7.496, 2.702, 9.963], [11.206, 1.881, 6.138], [4.387, 10.577, 4.921], [10.367, 4.274, 5.224], [6.122, 3.553, 2.805], [7.989, 4.9, 4.019], [0.94, 5.146, 7.953], [3.316, 10.151, 7.209], [5.992, 5.895, 6.247], [5.371, 1.229, 3.843], [7.046, 5.827, 1.736], [9.964, 6.65, 4.193], [1.796, 1.443, 1.891], [10.731, 2.045, 1.681], [1.075, 3.924, 1.49], [3.603, 3.297, 3.49], [10.182, 8.471, 11.038], [0.551, 3.894, 10.418], [8.804, 8.902, 3.497], [2.714, 2.805, 11.326], [0.628, 9.82, 0.435], [7.852, 2.562, 7.18], [4.984, 10.203, 10.738], [9.831, 4.063, 8.637], [3.431, 6.009, 7.157], [6.355, 8.083, 2.956], [10.381, 11.049, 7.062], [11.137, 8.924, 4.749], [8.544, 5.781, 6.285], [10.585, 8.417, 8.556], [2.5, 5.461, 11.427], [6.07, 8.379, 9.368], [8.291, 1.011, 2.022], [3.443, 1.279, 6.834], [5.343, 1.121, 10.567]], "P": [[4.09, 2.642, 7.154], [10.11, 7.604, 9.76], [7.277, 6.03, 7.093], [4.309, 11.533, 10.529]], "Si": [[6.742, 1.457, 7.36], [5.982, 7.081, 1.7], [6.975, 1.212, 10.107], [0.948, 9.795, 4.518], [7.415, 4.496, 2.562], [4.475, 6.501, 6.009], [3.627, 9.441, 5.773], [2.814, 0.032, 7.747], [9.261, 5.382, 4.866], [10.727, 10.035, 11.283], [7.563, 8.356, 8.795], [5.728, 11.474, 4.74], [3.469, 4.21, 4.785], [10.222, 8.151, 3.646], [2.271, 4.846, 7.224], [1.687, 4.11, 11.495], [10.794, 2.758, 4.845], [9.286, 2.216, 2.389], [7.326, 9.376, 3.075], [0.645, 2.56, 2.219], [0.08, 0.362, 6.55], [3.012, 1.664, 0.86], [8.278, 11.287, 1.018], [5.231, 8.518, 10.738], [0.9, 8.894, 1.755], [4.938, 2.49, 2.941]]}}, "run_times": ["melt and quench on the learned potential PET-MAD-S 1.6 (with VASP's single points, to correct its pressure), 6 runs (101 to 102 atoms): 5,398 to 9,985 s each on 4 vCPUs (AMD EPYC).", "r²SCAN+rVV10 relaxation in VASP, 6 runs (101 to 102 atoms): 239 to 852 s each on 16 vCPUs (AMD EPYC, Intel Xeon).", "r²SCAN response to a field in VASP, 4 runs (101 to 102 atoms): 1,468 to 3,142 s each on 16 vCPUs (AMD EPYC).", "r²SCAN response to a field in VASP (again, by damped steps, as the Born charges had missed their sum rule), 2 runs (101 to 102 atoms): 2,243 to 3,324 s each on 16 vCPUs (AMD EPYC).", "r²SCAN+rVV10 force constants in VASP, 4 runs (101 to 102 atoms): 513 to 1,004 s each on 16 vCPUs (AMD EPYC).", "r²SCAN+rVV10 elastic constants in VASP, 6 runs (101 to 102 atoms): 736 to 1,193 s each on 16 vCPUs (AMD EPYC, Intel Xeon).", "HSE06 levels in VASP, 4 runs (101 to 102 atoms): 145 to 291 s each on 16 vCPUs (AMD EPYC).", "r²SCAN optical spectrum in VASP, 4 runs (101 to 102 atoms): 427 to 1,644 s each on 16 vCPUs (AMD EPYC, Intel Xeon)."]}